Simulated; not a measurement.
{"film": "amorphous In–Ga–Zn oxide (In:Ga:Zn = 1:4:1)", "defect": "an oxygen vacancy", "method": "Plane-wave PAW DFT in VASP 6.6.1, with the potentials In_d, Ga_d_GW, Zn, O and H, at 450 eV, in a periodic amorphous cell of about 72 metal atoms, made self-consistent at the one k-point (¼, ¼, ¼). Each run begins with a rough one in PBEsol, which in a charged cell gives a BRMIX warning, as it starts from neutral atoms. Every run is a single point at a structure that r²SCAN relaxed in our DFT code, in a cell that a learned potential had quenched. A defect's structure is a minimum from a search about one site. It needn't be the lowest there, nor its charge the stable one. The cell has one defect for about 100 O, and a uniform background cancels any charge. Its O are matched to the perfect film's by the least movement, which also names any vacant site, and a distance from the defect is from the nearest of that site and its H. r²SCAN and LAK are meta-GGAs, and HSE06 is a screened hybrid. A shift is a core electron's binding energy, as XPS sees it, less its element's mean in the perfect cell. An initial-state shift has no hole, and is that of the depth of r²SCAN's 1s level, for the metals too. A shift with the hole comes from the cost in total energy of taking an electron from one atom's O 1s, In 3d, Ga 2p or Zn 2p shell and out of the cell, while the valence electrons relax, without spin, and the atoms and the other core electrons are held. That cost less the 1s level's depth is set against its mean over eight O, or two atoms of that metal, drawn at random from the perfect cell, and the difference is added to the initial-state shift. A defect's cell is aligned with the perfect one on the levels of the half of the atoms that lie furthest from the defect. The atoms described are any hydroxyl's O, the nearest metal to any H on metal and, where electrons are trapped, the nearby metal or pair of metals whose spheres gain most s electrons in r²SCAN. Beside an H, those must also match the metals that hold the electrons in our DFT code. If that leaves no O or no metal, the most changed one is added, which is that within 4 Å whose 1s level the defect moves most, up or down. In, Ga and Zn count as bonded to O within 2.65, 2.35 and 2.5 Å, and to H within 2.45, 2.2 and 2.25, and H to O within 1.3.", "film's_making": "The film is modelled by 8 cubic, periodic and stoichiometric cells of 174 atoms, with no surface and no hydrogen of their own. A learned potential cooled each from a melt, at 10 K/ps from 1,900 to 700 K, at no pressure. r²SCAN relaxed the cells to zero pressure, though a cube keeps a shear stress of about 1 GPa, and aged them: it put a vacancy (neutral, and +2) or a proton at each O, or a hydride beside each metal atom, relaxed, undid that and relaxed again, and kept any form that was over 0.04 eV lower with no O–O or metal–metal bond. A wider search can still find lower ones. A sputtered or ALD film isn't made so, and its structure may differ.", "known_errors": "An initial-state shift can have the wrong sign beside a defect: in our first 450 or so defects, r²SCAN's hole added 0.4 to 1.0 eV at a hydroxyl, and took 0.3 to 1.0 eV from a metal with trapped electrons, 0.2 ± 0.1 from a hydride's metal and 0.1 ± 0.2 from an O beside a vacancy. Beside a charged defect that was alone, with no free carriers, the shifts would be roughly 0.2 eV higher for each positive charge and lower for each negative one, which can be 100% of them, and that isn't added. The few drawn atoms leave the zero of the shifts with a hole unsure by about 0.04 eV, or 8% of a shift of 0.5 eV. In five defects' cells, a cutoff of 600 eV or four k-points moved r²SCAN's shifts by at most 0.01 eV, or 2% of their mean size. Between gases, such shifts were within about 5% of those of PySCF with all electrons, though each metal had only two or three gases. No larger cell was tried, and no second code has repeated a film.", "lab_check": "Against hydroxyls' measured O 1s shifts in eight crystalline hydroxides and oxyhydroxides, r²SCAN's were 14% (0.16 eV) off on average, mostly too small, which passes our bar of 25%. LAK's and HSE06's were 12% off. In amorphous InGaZnO₄, ZnGa₂O₄ and ZnAl₂O₄, seven separations of O 1s from a metal's line, less the same in that metal's own oxide, were 92% (0.23 eV) off in r²SCAN, which misses that bar, though the sources themselves scatter by 0.1 to 0.3 eV. The shifts of metal–metal bonds in GaSe and InSe had the right sign and were 33% too small, but are too few for a test. No shift at a vacancy or a hydride was checked.", "series": "XPS shifts: oxygen vacancies in amorphous In–Ga–Zn oxide (In:Ga:Zn = 1:4:1)", "cell": {"name": "cell 6, site 145", "atoms_with_no_defect": "In12 Ga48 Zn12 O102", "side_Å": 13.08, "film's_density_g/cm³": 5.53}, "charge": "0", "metals_about_the_vacant_site_in_the_perfect_film": "Ga3", "atoms_within_4_Å_of_the_defect_or_described_below,_by_their_numbers_in_this_cell,_xyz_in_Å": "the vacant site: 0.00 0.00 0.00; Ga 42: -0.31 -1.08 0.75; Ga 35: 1.64 0.00 -0.30; O 164: -1.40 -0.75 -0.82; Ga 21: -1.36 1.10 -0.97; O 137: -1.25 1.97 0.71; O 95: 1.78 1.94 -0.17; O 117: -1.57 -0.46 2.10; O 123: 0.05 1.76 -2.08; O 83: 1.86 -0.36 -2.15; O 168: -0.70 -2.85 1.22; Ga 32: -1.81 1.36 2.45; O 115: 3.43 0.13 0.53; Ga 15: 1.20 3.13 -1.49; O 106: 1.75 -3.16 -0.72; Ga 19: -2.70 -2.05 -1.44; Ga 47: 0.75 0.79 -3.55; O 163: -2.73 1.75 -1.94; Ga 23: 3.23 1.97 0.94; O 172: 1.80 -2.35 2.63", "about_this_form": ["The film doesn't go back once this defect is undone, so its changes include a lasting rearrangement."], "atoms": [{"line": "O 1s of atom 137", "is": "the most changed O within 4 Å", "neighbours_(and_how_many_O_each_metal_has)": "Ga at 1.90 Å (4 O), Ga at 1.92 Å (4 O), In at 2.08 Å (4 O)", "from_the_defect_Å": 2.44, "in_the_perfect_film": "Ga at 1.87 Å (4 O), Ga at 1.91 Å (6 O), In at 2.02 Å (4 O)", "moved_from_there_Å": 0.47, "initial-state_shift_in_r²SCAN_eV": 0.69, "of_which_the_change_from_the_perfect_film_eV": 0.99, "shift_with_the_hole_eV": {"r²SCAN": 0.58, "LAK": 0.58, "HSE06": 0.62}}, {"line": "Ga 2p of atom 35", "is": "a metal with a share of the trapped electrons", "neighbours": "O at 1.90, 1.95 and 1.97 Å; nearest metal Ga at 2.46 Å", "from_the_defect_Å": 1.67, "in_the_perfect_film": "O at 1.80, 1.85, 1.88 and 1.98 Å; nearest metal Ga at 2.89 Å", "moved_from_there_Å": 1.16, "s_electrons_gained_in_r²SCAN": 0.11, "initial-state_shift_in_r²SCAN_eV": 0.53, "of_which_the_change_from_the_perfect_film_eV": 0.76, "shift_with_the_hole_eV": {"r²SCAN": 0.15, "LAK": 0.16, "HSE06": 0.12}}, {"line": "Ga 2p of atom 42", "is": "a metal with a share of the trapped electrons", "neighbours": "O at 1.87, 1.94 and 1.95 Å; nearest metal Ga at 2.46 Å", "from_the_defect_Å": 1.35, "in_the_perfect_film": "O at 1.82, 1.85, 1.88 and 1.88 Å; nearest metal Zn at 2.81 Å", "moved_from_there_Å": 1.07, "s_electrons_gained_in_r²SCAN": 0.07, "initial-state_shift_in_r²SCAN_eV": 0.3, "of_which_the_change_from_the_perfect_film_eV": 0.41, "shift_with_the_hole_eV": {"r²SCAN": -0.1, "LAK": -0.11, "HSE06": -0.14}}], "other_atoms_within_4_Å": {"columns": "the atom (and its neighbours), its distance from the defect in Å, its initial-state shift in r²SCAN, and the change in that from the perfect film, in eV", "rows": ["O 164 (Ga3) 1.79 0.27 0.51", "Ga 21 (4 O, was 6 O) 2.00 0.43 0.60", "O 95 (Ga3) 2.63 0.07 0.57", "O 117 (Ga3) 2.66 0.41 0.76", "O 123 (Ga3) 2.73 0.49 0.89", "O 83 (Ga3) 2.87 0.35 0.25", "O 168 (InGa2Zn) 3.18 0.10 0.14", "Ga 32 (4 O) 3.33 0.55 0.63", "O 115 (Ga3, was Ga2) 3.47 0.72 0.85", "Ga 15 (4 O, was 5 O) 3.66 0.40 0.42", "O 106 (In2Ga) 3.68 -0.72 -0.55", "Ga 19 (5 O, was 4 O) 3.68 0.34 0.45", "Ga 47 (5 O) 3.71 0.26 0.36", "O 163 (InGa2) 3.77 -0.10 0.39", "Ga 23 (4 O) 3.90 0.29 0.60", "O 172 (In3) 3.96 -0.66 0.13"]}, "initial-state_shifts_in_r²SCAN_of_the_cell's_101_O": {"mean_change_from_the_perfect_film_of_the_11_within_4_Å_eV": 0.45, "greatest_eV": {"here": 1.03, "at_the_same_sites_in_the_perfect_film": 0.88}, "number_over_+0.8_eV": {"here": 1, "at_the_same_sites_in_the_perfect_film": 1}}, "mean_seconds_for_one_hole_on_16_vCPUs,_with_the_last_two_starting_from_r²SCAN's_orbitals": {"the start in PBEsol": 290, "r²SCAN": 464, "LAK": 426, "HSE06": 2668}, "run_times": ["r²SCAN ground state, with core levels and field gradients, in VASP, 2 runs (173 to 174 atoms): 579 to 822 s each on 16 vCPUs (Intel Xeon).", "single points with a core hole in r²SCAN, then LAK, then HSE06, in VASP, 3 runs (173 atoms): 3,034 to 4,467 s each on 16 vCPUs (AMD EPYC, Intel Xeon).", "LAK ground state, with core levels and field gradients, in VASP (173 atoms): 884 s on 16 vCPUs (Intel Xeon).", "HSE06 ground state, with core levels and field gradients, in VASP (173 atoms): 3,871 s on 16 vCPUs (AMD EPYC)."]}